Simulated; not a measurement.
{"formula": "MgNbFeIr", "space_group": "F-43m", "property": "magnetic ground state among collinear orders", "method": {"name": "r²SCAN", "program": "dft", "known_error": "On metals of V to Ni other than oxides and halides in our tests, it told rightly whether a magnet has a net moment or is an antiferromagnet in 82 of 96, made strong magnets' net moments 14% too large on average, and gave moments to 13 of 22 that have no magnetic order. Its competing phases and elements may have used any of our builds. Put on one zero, their energies agreed within 0.13 meV per atom in nine of ten, but about one magnetic run in fifty ended in another state."}, "notes": ["The moments are spins alone, and a site's is that within a sphere whose radius is about 0.4 of its atom's shortest bond.", "The values with spin–orbit coupling rest on a further run, with no atom moved and the spins started along c. All the others leave it out.", "r²SCAN puts the magnetic metals Cr, Fe and Co too low in energy beside many of their compounds, so one that has been made can seem unstable, most of all where that element is among its competing phases.", "Plain r²SCAN's moments in the antiferromagnetic metals that we tested were about right where the measured ones are large, but 1 to 2 μB too high where those are about 2 μB or less. Plain r²SCAN also gives moments, small or large, to many metals that have no magnetic order."], "caution": "Some of these results are doubtful; see the notes after them.", "values": {"magnetic_order": "antiferromagnetic", "kind_of_order_is_decided_in_this_method": true, "net_moment_μB_per_formula_unit": 0.0, "site_moments_μB": {"Fe": [2.53, -2.53], "Ir": [0.21, -0.21]}, "with_spin_orbit": {"sizes_of_spin_moments_μB": {"Fe": 2.53, "Ir": 0.2}}, "without_it_on_the_same_k_points": {"sizes_of_spin_moments_μB": {"Fe": 2.52, "Ir": 0.21}}}, "structure": {"cell": {"a": 6.227}, "sites": [["Mg", "4a", 0, 0, 0], ["Nb", "4b", 0.5, 0.5, 0.5], ["Fe", "4c", 0.25, 0.25, 0.25], ["Ir", "4d", 0.75, 0.75, 0.75]], "relaxed_in": "r²SCAN", "starting_structure": "a calculated one from the Alexandria database"}, "ground_state": {"method": "r²SCAN", "program": "dft", "energy_above_hull_meV_per_atom": 111}, "notes_on_the_results": {"notes": ["Spins are opposed in 2/3 of the Fe–Fe pairs at 4.40 Å and in none at 6.23 Å. The spins form alternating (100) layers, 3.1 Å apart.", "This is the lowest state found from five collinear starts. With the two compared states relaxed and with the full k-points, this state lies 184 meV per Fe below parallel spins.", "In its magnetic order, a distortion strains the crystal by up to 0.5%, which is averaged out in the structure that is given."]}}